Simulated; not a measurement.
{"formula": "SrCa2RhIn", "space_group": "P4/mmm", "property": "magnetic ground state among collinear orders", "method": {"name": "r²SCAN", "program": "dft", "known_error": "On metals with no moment on V to Ni or in an f shell in our tests, it told rightly whether a magnet has a net moment or is an antiferromagnet in 4 of 7, gave moments to 7 of 18 that have no magnetic order, and made weak magnets' moments several times too large. Its competing phases and elements may have used any of our builds. Put on one zero, their energies agreed within 0.13 meV per atom in nine of ten, but about one magnetic run in fifty ended in another state."}, "notes": ["The moments are spins alone, and a site's is that within a sphere whose radius is about 0.4 of its atom's shortest bond.", "The polarisation is averaged over about 0.1 eV.", "r²SCAN can give a metal moments that are too large, or that the real one lacks, and can choose the wrong order."], "caution": "Some of these results are doubtful; see the notes after them.", "structure": {"cell": {"a": 5.411, "c": 5.356}, "sites": [["Sr", "1a", 0, 0, 0], ["Ca", "2e", 0, 0.5, 0.5], ["Rh", "1d", 0.5, 0.5, 0.5], ["In", "1c", 0.5, 0.5, 0]], "relaxed_in": "r²SCAN", "starting_structure": "a calculated one from the Alexandria database"}, "values": {"magnetic_order": "ferromagnetic", "kind_of_order_is_decided_in_this_method": true, "net_moment_μB_per_formula_unit": 0.84, "magnetisation_T": 0.062, "site_moments_μB": {"Sr": 0.14, "Rh": 0.13}, "spin_polarisation_at_fermi_level_percent": 16, "list_of_orders": [{"order": "parallel spins", "energy_meV_per_magnetic_atom": 0}, {"order": "no moments", "energy_meV_per_magnetic_atom": 46}]}, "ground_state": {"method": "r²SCAN", "program": "dft", "energy_above_hull_meV_per_atom": 91}, "notes_on_the_results": {"notes": ["By their coarse meshes of k-points, the list's energies can be several meV off.", "This is the lowest state found from six collinear starts. The list's distances and energies, per Rh, are from rougher runs with fewer k-points, on the structure relaxed from parallel spins. With the two compared states relaxed and with the full k-points, the best other state lies 47 meV per Rh higher. Most of the moment lies outside the spheres of the atoms that count as magnetic, so these energies aren't couplings between those atoms' spins."]}}